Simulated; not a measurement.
{"formula": "BaGeSi", "space_group": "P2_13", "property": "elastic stiffness", "method": {"name": "r²SCAN, from the stresses under strains of about 1% with the atoms relaxed, at 0 K", "program": "dft", "known_error": "In our tests of r²SCAN on semiconductors and insulators without moments, the bulk modulus was typically 6% from the measured one (167 crystals), and the shear modulus 4%, mostly too high (57). The strained cells have tetrahedra with Blöchl's correction."}, "notes": ["The constants are the independent ones, in Voigt's notation.", "The first three moduli are a polycrystal's, as Hill's means of Reuss's and Voigt's bounds, and they give the sound speeds and the Debye temperature. The hydrostatic bulk modulus is a single crystal's, in the limit of zero pressure. The minimum conductivity is Cahill's estimate of what vibrations alone would carry in the same solid fully disordered, at high temperature, and isn't the crystal's.", "An elastically stable crystal can still have unstable vibrations."], "caution": "The crystal's structure or ground state is in some doubt; see the notes after the results.", "structure": {"cell": {"a": 6.841}, "sites": [["Ba", "4a", 0.1216, 0.1216, 0.1216], ["Ge", "4a", 0.421, 0.421, 0.421], ["Si", "4a", 0.8277, 0.8277, 0.8277]], "relaxed_in": "r²SCAN", "starting_structure": "a calculated one from the Materials Project"}, "values": {"bulk_modulus_GPa": 51.3, "shear_modulus_GPa": 33.2, "young_modulus_GPa": 81.8, "poisson_ratio": 0.23, "elastically_stable": true, "elastic_constants_GPa": {"C11": 83.2, "C12": 35.4, "C44": 41.2}, "density_g_per_cm3": 4.94, "hydrostatic_bulk_modulus_GPa": 51.3, "bulk_modulus_bounds_GPa": [51.3, 51.3], "shear_modulus_bounds_GPa": [32.0, 34.3], "universal_anisotropy_index": 0.35, "bulk_over_shear_modulus": 1.55, "young_moduli_along_x_y_z_GPa": [62.1, 62.1, 62.1], "linear_compressibilities_along_x_y_z_per_TPa": [6.49, 6.49, 6.49], "longitudinal_sound_speed_km_per_s": 4.4, "transverse_sound_speed_km_per_s": 2.59, "mean_sound_speed_km_per_s": 2.87, "debye_temperature_K": 286, "minimum_lattice_thermal_conductivity_W_per_m_K": 0.6}, "ground_state": {"method": "r²SCAN", "program": "dft", "energy_above_hull_meV_per_atom": 46, "magnetic_order": "none"}, "notes_on_the_results": {"notes": ["The remaining notes are on the crystal's structure and ground state.", "In r²SCAN, a gap as narrow as this crystal's is often half the real one, or less."]}, "run_times": {"this_property": ["r²SCAN relaxation in a fixed cell for the elastic constants, 2 runs (12 atoms, 10×10×10 k-mesh): 72 s (3 steps) and 97 s (4 steps) on 16 vCPUs (Intel Xeon)."]}}